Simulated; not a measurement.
{"material": "amorphous SiO₂/largely crystalline HfO₂ with an oxide layer of 50% Mo and 50% Tm", "family": "dipole layers between amorphous silica and largely crystalline hafnia", "design": {"dopant": "Mo", "codopant": "Tm", "share": 50}, "added_cations_1e14_per_cm2": {"Mo": 3.63, "Tm": 3.63}, "method": "Learned potentials made this structure. NEP89 quenched the two films, and PET-MAD relaxed them, and then, with every mass set to 25 u, melted the middle of the stack at 5000 K, held it at 3200 K for 4.5 ps, cooled it to 1400 K in 9 ps and then to 100 K, and relaxed it. r²SCAN in our DFT code at 500 eV (PAW, Γ point, dipole correction) then relaxed it for up to 12 steps, towards 0.12 eV/Å. Atoms tagged 0 stayed where the potentials put them, and those tagged 2 moved as one body. The undoped stacks' and crystalline oxides' values were calculated beforehand in our DFT code, with the same PAW files. A threshold shift is the vacuum step of a blank, which is the same stack with a layer of HfO₂, less this stack's. The learned potential is poor for open 4f shells, so it melted Lu in place of Tm, and only the DFT relaxation tells the two apart. There Tm is trivalent, with its 4f electrons held in the core, so their levels are left out of the gap.", "check_against_measurements": "This method missed its check: for six elements, differences between mean shifts were 0.32 V off, where 0.25 was allowed and predicting no change gives 0.44. That supports a large change's direction, and not its size. The other quantities are unchecked. No measured shift was compared for Mo. No measured shift was compared for Tm.", "limits": "There is no silicon channel, gate metal or fixed charge, and the layer was put at the interface by hand. The potentials have no explicit long-range electrostatics. PET-MAD's energies favour large dipoles more than r²SCAN's do, so it probably exaggerates differences between layers. The slab's free faces can set its gap. The melt's height is fixed by an assumed volume for each oxide, which the added thickness mostly repeats.", "note": "This is one small glass. Its step scatters from glass to glass by 0.6 to 1.2 V, depending on the layer, so only the mean of many is a prediction. A state's shares are as our DFT code divides it among the atoms, and another division would give other shares.", "caution": "Some of these results are doubtful; see the notes after them.", "zero_of_the_shifts": "The blank only adds HfO₂ to HfO₂, which should shift nothing, yet its vacuum step lies 0.26 ± 0.05 V from that of the stack with no layer, for an unknown cause. So the zero of these shifts is unsure by about that much, and those from the blank were mostly more negative than the measured ones. This layer's mean shift is negative from the blank and positive from the stack with no layer, so the calculation doesn't show which way it moves a threshold.", "threshold_shift_of_all_cells_V": {"mean": -0.023, "standard_error": 0.073, "cells": 126, "mean_from_the_stack_with_no_layer": 0.239}, "r2SCAN": {"vacuum_step_hafnia_less_silica_eV": -1.032, "slab_gap_eV": 2.316, "highest_filled_state_shares": {"O": 0.95, "Si": 0.0, "Hf": 0.05, "Tm": 0.0, "Mo": 0.0}, "lowest_empty_state_shares": {"O": 0.38, "Si": 0.01, "Hf": 0.0, "Tm": 0.02, "Mo": 0.6}, "threshold_shift_V": 0.034, "largest_force_left_eV_per_angstrom": 0.533, "dopants": {"Mo": {"effective_coordination_number": 3.95, "oxygen_bond_angstrom": 1.785, "share_of_its_oxygens_on_Si": 0.19, "share_of_its_oxygens_on_Hf": 0.31}, "Tm": {"effective_coordination_number": 5.13, "oxygen_bond_angstrom": 2.198, "share_of_its_oxygens_on_Si": 0.25, "share_of_its_oxygens_on_Hf": 0.55}}, "Si_O_Si_bridges": 43, "oxygens_on_one_Si": 10, "O_O_bonds": 0}, "structure_from_the_learned_potentials": {"cell_angstrom": [10.5, 10.5, 30.0], "elements": "O O Si Si Si Si O Si O O O Si O O O O O O O O Si Si Si Si O O O O O O O Si O O O O O O Si O Si O O O Si Si Si Si O O Si Si Si O O O Si O O O O O O Si Si Si O O O O O O Hf O O O Hf O Hf O O Hf Hf O Hf O O O O Hf O Hf Hf O O O O O O O O O O O O O O O O Hf O O Hf Hf O Hf O O O O Hf Hf Hf O Hf Hf Hf Hf O O O O O O Hf O O O O Hf Hf O O Hf O Tm Mo O Tm O O O O O O O O Mo O O Tm Tm O O O Mo O O Mo O", "tags": "01000011111001110101001001000010001001101101101111101111101100010011000011211122222122212221112211222121211111121222211212121221121122211211212111111111111111111111111111", "positions_angstrom": [[1.488, 1.186, 6.947], [3.735, 1.365, 10.044], [5.208, 3.607, 6.291], [2.001, 6.512, 8.512], [0.108, 1.765, 7.642], [2.524, 10.424, 6.721], [9.74, 2.266, 11.902], [10.067, 9.919, 13.198], [3.886, 2.7, 12.344], [0.21, 0.157, 14.455], [6.634, 3.229, 12.526], [10.142, 4.735, 7.942], [2.964, 9.984, 8.24], [0.052, 8.38, 13.158], [5.225, 9.542, 9.828], [9.577, 3.14, 14.75], [0.076, 7.246, 5.148], [8.226, 7.377, 12.964], [6.92, 10.474, 6.16], [3.953, 10.472, 12.202], [5.449, 0.636, 6.494], [6.545, 5.991, 6.433], [3.357, 4.101, 13.021], [3.738, 6.014, 6.156], [5.057, 3.62, 7.908], [6.622, 4.041, 10.082], [7.717, 6.801, 5.677], [5.443, 2.107, 5.814], [2.614, 6.814, 5.324], [1.752, 9.341, 5.79], [2.331, 6.925, 10.005], [5.653, 4.68, 8.971], [9.348, 0.839, 7.132], [1.266, 7.563, 7.516], [7.267, 8.194, 10.566], [9.539, 5.99, 7.121], [3.376, 6.123, 7.741], [4.116, 7.726, 11.464], [9.789, 5.122, 10.714], [9.103, 8.836, 6.263], [4.418, 8.928, 12.475], [0.183, 1.572, 9.335], [10.342, 3.314, 7.161], [10.249, 10.38, 11.606], [6.966, 4.502, 11.618], [9.23, 7.217, 6.077], [3.327, 1.376, 11.613], [6.942, 7.544, 12.011], [4.551, 5.471, 9.882], [9.236, 4.632, 9.274], [0.229, 1.325, 10.976], [4.172, 0.146, 9.119], [3.592, 6.33, 10.847], [8.588, 4.673, 11.75], [9.952, 6.713, 11.076], [10.313, 5.805, 13.585], [9.794, 7.036, 12.692], [7.96, 9.428, 8.357], [1.723, 1.479, 11.596], [7.346, 0.427, 10.537], [6.523, 4.466, 5.865], [3.907, 4.44, 5.728], [3.986, 0.092, 5.974], [6.946, 9.587, 9.737], [1.427, 7.761, 5.899], [8.323, 10.082, 6.93], [6.344, 6.008, 11.908], [3.119, 5.316, 11.995], [5.176, 6.732, 5.966], [1.083, 5.178, 8.552], [6.45, 5.825, 8.084], [5.37, 0.556, 8.113], [7.47, 1.533, 20.719], [1.993, 3.738, 13.784], [7.494, 4.193, 23.03], [7.062, 3.155, 17.252], [2.443, 3.706, 18.22], [10.243, 8.632, 17.354], [7.495, 7.974, 24.409], [0.499, 6.727, 22.827], [3.994, 4.198, 23.039], [5.745, 5.309, 23.313], [3.993, 7.976, 24.415], [4.589, 7.796, 16.358], [5.745, 0.065, 23.322], [0.495, 4.198, 23.039], [9.244, 1.428, 24.802], [7.122, 8.169, 19.364], [2.244, 1.432, 24.809], [3.994, 2.728, 24.433], [5.745, 1.43, 24.799], [0.493, 6.87, 20.837], [7.613, 6.681, 20.622], [1.847, 5.15, 17.133], [2.245, 9.125, 24.846], [2.244, 3.877, 24.852], [7.44, 0.364, 19.046], [7.533, 1.521, 15.009], [9.241, 3.873, 24.851], [0.497, 9.452, 23.029], [3.987, 1.479, 22.846], [2.042, 2.01, 17.085], [2.243, 6.682, 24.792], [3.947, 5.132, 19.245], [7.493, 1.475, 22.844], [9.143, 2.668, 20.326], [6.002, 8.677, 12.81], [2.136, 5.548, 21.238], [2.138, 0.349, 21.09], [5.733, 4.186, 18.79], [2.703, 10.113, 16.05], [3.982, 6.728, 22.829], [9.553, 4.36, 19.38], [0.496, 7.975, 24.414], [5.747, 9.121, 24.841], [2.245, 0.071, 23.327], [7.495, 9.448, 23.023], [7.926, 9.629, 16.398], [0.672, 0.094, 18.993], [3.993, 9.452, 23.029], [2.591, 9.592, 19.51], [0.494, 2.728, 24.434], [0.989, 7.013, 17.331], [9.246, 6.678, 24.781], [0.452, 1.408, 20.611], [9.244, 5.308, 23.313], [2.244, 5.315, 23.318], [3.823, 6.55, 20.693], [5.309, 5.088, 16.777], [5.748, 3.874, 24.852], [0.978, 3.196, 19.558], [5.072, 2.526, 15.399], [5.743, 6.681, 24.78], [0.496, 1.48, 22.846], [7.494, 2.726, 24.43], [9.319, 5.437, 21.167], [9.304, 0.268, 21.105], [9.243, 9.118, 24.839], [0.214, 6.058, 19.006], [5.801, 9.686, 19.48], [9.246, 0.065, 23.322], [7.655, 5.228, 19.178], [7.493, 6.721, 22.825], [0.142, 3.91, 13.172], [5.753, 5.902, 21.097], [0.634, 0.292, 16.558], [7.226, 10.3, 15.003], [4.194, 10.494, 18.53], [9.1, 9.426, 19.042], [5.939, 0.125, 21.182], [7.366, 4.367, 15.015], [9.376, 1.556, 16.997], [5.491, 10.253, 15.247], [2.378, 8.218, 17.939], [4.323, 2.891, 18.094], [6.263, 2.965, 20.203], [0.579, 4.357, 11.257], [8.65, 3.019, 16.325], [9.525, 4.23, 17.308], [8.361, 10.116, 13.383], [4.007, 1.245, 16.781], [7.784, 1.504, 12.205], [2.019, 8.058, 20.646], [3.584, 8.562, 13.823], [9.34, 7.98, 20.597], [5.655, 4.176, 15.33], [4.361, 8.388, 20.051], [1.829, 7.321, 15.469], [3.22, 8.423, 15.6], [4.512, 4.764, 14.002]]}, "structure_after_r2SCAN": {"cell_angstrom": [10.5, 10.5, 30.0], "elements": "O O Si Si Si Si O Si O O O Si O O O O O O O O Si Si Si Si O O O O O O O Si O O O O O O Si O Si O O O Si Si Si Si O O Si Si Si O O O Si O O O O O O Si Si Si O O O O O O Hf O O O Hf O Hf O O Hf Hf O Hf O O O O Hf O Hf Hf O O O O O O O O O O O O O O O O Hf O O Hf Hf O Hf O O O O Hf Hf Hf O Hf Hf Hf Hf O O O O O O Hf O O O O Hf Hf O O Hf O Tm Mo O Tm O O O O O O O O Mo O O Tm Tm O O O Mo O O Mo O", "tags": "01000011111001110101001001000010001001101101101111101111101100010011000011211122222122212221112211222121211111121222211212121221121122211211212111111111111111111111111111", "positions_angstrom": [[1.488, 1.186, 6.947], [3.789, 1.327, 10.096], [5.208, 3.607, 6.291], [2.001, 6.512, 8.512], [0.108, 1.765, 7.642], [2.524, 10.424, 6.721], [9.777, 2.018, 11.769], [10.115, 9.696, 12.913], [3.799, 2.619, 12.356], [0.355, -0.004, 14.078], [6.407, 3.177, 12.549], [10.142, 4.735, 7.942], [2.964, 9.984, 8.24], [0.028, 8.132, 13.072], [5.222, 9.52, 9.805], [9.222, 2.585, 14.274], [0.076, 7.246, 5.148], [8.115, 7.27, 13.082], [6.92, 10.474, 6.16], [3.933, 10.365, 12.274], [5.449, 0.636, 6.494], [6.545, 5.991, 6.433], [3.222, 4.012, 12.986], [3.738, 6.014, 6.156], [5.057, 3.62, 7.908], [6.589, 3.98, 10.063], [7.717, 6.801, 5.677], [5.443, 2.107, 5.814], [2.614, 6.814, 5.324], [1.752, 9.341, 5.79], [2.334, 6.925, 10.01], [5.653, 4.68, 8.971], [9.348, 0.839, 7.132], [1.266, 7.563, 7.516], [7.235, 8.169, 10.605], [9.539, 5.99, 7.121], [3.376, 6.123, 7.741], [4.216, 7.639, 11.461], [9.667, 4.947, 10.717], [9.103, 8.836, 6.263], [4.341, 8.806, 12.555], [0.236, 1.514, 9.277], [10.342, 3.314, 7.161], [10.405, 10.092, 11.33], [6.865, 4.379, 11.619], [9.23, 7.217, 6.077], [3.315, 1.271, 11.641], [6.921, 7.46, 12.007], [4.541, 5.443, 9.883], [9.19, 4.572, 9.231], [0.272, 1.113, 10.864], [4.172, 0.146, 9.119], [3.573, 6.28, 10.849], [8.505, 4.336, 11.731], [9.7, 6.515, 11.15], [10.087, 5.533, 13.645], [9.662, 6.815, 12.774], [7.96, 9.428, 8.357], [1.725, 1.325, 11.549], [7.326, 0.382, 10.624], [6.523, 4.466, 5.865], [3.907, 4.44, 5.728], [3.986, 0.092, 5.974], [6.941, 9.584, 9.76], [1.427, 7.761, 5.899], [8.323, 10.082, 6.93], [6.356, 5.927, 11.879], [3.05, 5.25, 11.963], [5.176, 6.732, 5.966], [1.083, 5.178, 8.552], [6.45, 5.825, 8.084], [5.37, 0.556, 8.113], [7.342, 0.595, 20.296], [1.852, 3.609, 13.702], [7.373, 3.225, 22.603], [6.93, 2.41, 17.007], [2.349, 3.015, 17.972], [9.749, 7.128, 17.169], [7.373, 7.006, 23.982], [0.378, 5.759, 22.4], [3.873, 3.231, 22.612], [5.624, 4.342, 22.886], [3.871, 7.009, 23.987], [4.457, 7.146, 16.147], [5.623, -0.902, 22.894], [0.373, 3.23, 22.612], [9.123, 0.46, 24.374], [6.959, 7.276, 19.006], [2.122, 0.465, 24.382], [3.873, 1.761, 24.006], [5.623, 0.462, 24.372], [0.4, 5.927, 20.405], [7.517, 5.786, 20.214], [1.801, 4.23, 16.635], [2.123, 8.157, 24.418], [2.123, 2.91, 24.425], [7.264, -0.52, 18.586], [7.242, 0.983, 14.593], [9.119, 2.905, 24.424], [0.376, 8.484, 22.602], [3.865, 0.512, 22.419], [2.068, 1.449, 16.661], [2.122, 5.715, 24.365], [3.739, 4.388, 18.868], [7.372, 0.507, 22.417], [9.007, 1.728, 19.915], [5.985, 8.6, 12.913], [2.028, 4.622, 20.844], [1.957, -0.62, 20.625], [5.6, 3.442, 18.66], [2.516, 9.436, 16.023], [3.861, 5.76, 22.401], [9.464, 3.43, 18.995], [0.375, 7.007, 23.987], [5.625, 8.153, 24.414], [2.123, -0.897, 22.9], [7.373, 8.48, 22.596], [8.104, 9.109, 15.834], [0.479, -0.791, 18.449], [3.871, 8.484, 22.602], [2.411, 8.71, 18.999], [0.373, 1.76, 24.006], [0.761, 5.965, 16.812], [9.124, 5.71, 24.354], [0.284, 0.452, 20.166], [9.123, 4.341, 22.886], [2.123, 4.347, 22.891], [3.654, 5.738, 20.31], [5.186, 4.432, 16.705], [5.626, 2.907, 24.424], [0.816, 2.214, 19.123], [4.862, 2.102, 15.125], [5.621, 5.713, 24.352], [0.375, 0.512, 22.419], [7.373, 1.758, 24.002], [9.227, 4.489, 20.748], [9.161, -0.694, 20.669], [9.122, 8.15, 24.412], [0.37, 4.927, 18.668], [5.635, 8.816, 19.041], [9.124, -0.903, 22.895], [7.57, 4.349, 18.812], [7.371, 5.754, 22.398], [0.01, 3.648, 13.086], [5.617, 4.928, 20.576], [0.632, 0.041, 16.173], [7.108, 9.706, 14.605], [4.02, 9.728, 18.224], [8.916, 8.439, 18.584], [5.825, -0.834, 20.768], [7.235, 3.951, 14.972], [9.225, 1.008, 16.576], [5.501, 9.678, 15.312], [2.085, 7.325, 17.447], [4.223, 2.128, 17.927], [6.16, 2.082, 19.934], [0.494, 4.242, 11.238], [8.412, 2.46, 15.976], [9.381, 3.644, 16.89], [8.466, 9.922, 13.078], [4.027, 0.574, 16.506], [7.796, 1.5, 12.342], [1.894, 7.149, 20.182], [3.472, 8.308, 13.808], [9.233, 7.01, 20.155], [5.493, 3.735, 15.152], [4.183, 7.508, 19.517], [1.77, 6.528, 15.059], [2.999, 7.732, 15.518], [4.354, 4.63, 14.013]]}, "notes_on_the_results": {"known_limit": "Where our DFT code holds a lanthanide's 4f shell in the core, it uses pslibrary's PAW files with an added f projector. That projector was set by agreement with VASP, so a repeat in VASP isn't wholly independent. "}, "run_times": ["melt and quench of 2 cells with the learned potential PET-MAD, 64 runs (170 atoms): 2,460 to 6,256 s each on 4 vCPUs (AMD EPYC, Intel Xeon).", "r²SCAN relaxation in our DFT code, 127 runs (170 atoms): 142 to 1,276 s each on 16 vCPUs (AMD EPYC, Intel Xeon).", "HSE06 single point in our DFT code, 4 runs (170 atoms): 620 to 1,234 s each on 16 vCPUs (AMD EPYC, Intel Xeon)."]}